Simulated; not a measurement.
{"formula": "YCu2F6", "space_group": "C2/m", "property": "magnetic ground state among collinear orders", "method": {"name": "r²SCAN", "program": "dft", "known_error": "On oxides and halides that come out as metals without a U in our tests, it told rightly whether a magnet has a net moment or is an antiferromagnet in 25 of 44, and gave moments to 32 of 38 that have no magnetic order. Its competing phases and elements may have used one too. Put on one zero, their energies agreed within 0.13 meV per atom in nine of ten, but about one magnetic run in fifty ended in another state."}, "notes": ["The moments are spins alone, and a site's is that within a sphere whose radius is about 0.4 of its atom's shortest bond.", "A label such as F2 counts that element's sites, in the structure's order.", "Without a U, r²SCAN can turn an insulating oxide or halide with moments into a metal.", "r²SCAN can give a metal moments that are too large, or that the real one lacks, and can choose the wrong order."], "caution": "Some of these results are doubtful; see the notes after them.", "structure": {"cell": {"a": 10.804, "b": 3.926, "c": 7.133, "beta": 126.32}, "sites": [["Y", "2a", 0, 0, 0], ["Cu", "4i", 0.1815, 0, 0.6327], ["F", "4i", -0.0009, 0, 0.3069], ["F", "4i", 0.2585, 0, 0.3312], ["F", "4i", 0.3717, 0, 0.9571]], "relaxed_in": "r²SCAN", "starting_structure": "a calculated one from the Alexandria database"}, "values": {"magnetic_order": "ferromagnetic", "kind_of_order_is_decided_in_this_method": false, "net_moment_μB_per_formula_unit": 1.0, "magnetisation_T": 0.096, "site_moments_μB": {"Cu": 0.43, "F2": 0.03}, "spin_polarisation_at_fermi_level_percent": -100, "whole_band_gap_of_the_insulating_spin_eV": 3.27, "list_of_orders": [{"order": "spins opposed in none of the Cu–Cu pairs at 3.19 Å, all at 3.60 Å, none at 3.93 Å and none at 4.93 Å", "energy_meV_per_magnetic_atom": -0.1}, {"order": "parallel spins", "energy_meV_per_magnetic_atom": 0}, {"order": "spins opposed in none of the Cu–Cu pairs at 3.19 Å, none at 3.60 Å, none at 3.93 Å and all at 4.93 Å", "energy_meV_per_magnetic_atom": 0.0}, {"order": "spins opposed in all of the Cu–Cu pairs at 3.19 Å, all at 3.60 Å, none at 3.93 Å and none at 4.93 Å", "energy_meV_per_magnetic_atom": 0.2}, {"order": "spins opposed in none of the Cu–Cu pairs at 3.19 Å, half at 3.60 Å, all at 3.93 Å and half at 4.93 Å", "energy_meV_per_magnetic_atom": 55}]}, "ground_state": {"method": "r²SCAN", "program": "dft", "energy_above_hull_meV_per_atom": 120}, "notes_on_the_results": {"notes": ["By their coarse meshes of k-points, the list's energies can be several meV off.", "The polarisation is averaged over about 0.1 eV, and is negative since it favours the minority spin.", "The magnetic order is undecided, since the lowest states are too close to rank with confidence. One of them has opposed spins and no net moment, and the values are for another. The pairs that F bridges at over 140° are Cu–F–Cu at 3.93 Å (149°).", "This is the lowest state found from 14 collinear starts. The list's distances and energies, per Cu, are from rougher runs with fewer k-points, on the structure relaxed from parallel spins. With the full k-points, and relaxed only where that promised a gain, the best other state lies 0.2 meV per Cu higher. The list leaves out further states, from +0.3 up.", "It is a half-metal, with its gap in the majority spin."]}}